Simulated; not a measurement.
{"formula": "CoAgAl2", "space_group": "P4/mmm", "property": "magnetic moments under pressure", "method": {"name": "r²SCAN, from cells of slightly less and more volume with the shape and atoms relaxed, at 0 K", "program": "dft", "known_error": "In our tests of r²SCAN on three strongly magnetic metals, the net moment's fall with pressure was within 12% of the measured one in two of them, but three times too small in YFe₂, and in 29 crystals whose d ln m/d ln V was 1 or more, another meta-GGA found no magnetic order in half, and typically differed by a factor of two in the rest."}, "notes": ["The remaining notes are on the crystal's structure and ground state.", "r²SCAN puts the magnetic metals Cr, Fe and Co too low in energy beside many of their compounds, so one that has been made can seem unstable, most of all where that element is among its competing phases.", "r²SCAN can give a metal moments that are too large, or that the real one lacks, and can choose the wrong order."], "caution": "The crystal's structure or ground state is in some doubt; see the notes after the results.", "values": {"log_moment_slope_with_log_volume": 1.02, "hydrostatic_bulk_modulus_GPa": 132}, "structure": {"cell": {"a": 2.887, "c": 6.616}, "sites": [["Co", "1a", 0, 0, 0], ["Ag", "1b", 0, 0, 0.5], ["Al", "2h", 0.5, 0.5, 0.2068]], "relaxed_in": "r²SCAN", "starting_structure": "a calculated one from the Alexandria database"}, "ground_state": {"method": "r²SCAN", "program": "dft", "energy_above_hull_meV_per_atom": 43, "magnetic_order": "antiferromagnetic", "kind_of_order_is_decided_in_this_method": false}, "notes_on_the_results": {"notes": ["With 2% less and more volume (steps of 0.02 in ln V), and the shape and atoms relaxed, in the same magnetic order, the pressure changes by +2.78 and −2.49 GPa, which is a bulk modulus of 132 GPa. Each 1% of volume changes a by 0.23% and c by 0.53%.", "The integral of the spin density's size, which is 0.25 μB per atom, changes by −2.00% when squeezed and by +2.09% when stretched, so d ln m/d ln V is 1.02.", "The remaining notes are on the crystal's structure and ground state.", "The magnetic order is undecided, since the lowest states are too close to rank with confidence."]}, "run_times": {"this_property": ["r²SCAN relaxation in a fixed cell, 5 runs (8 atoms, 864 k-points, spin-polarised): from 12 s (1 step) to 31 s (3 steps) on 16 vCPUs (Intel Xeon), summing to 1.8 min."]}}